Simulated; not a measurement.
{"formula": "Mo2C", "space_group": "P-31m", "property": "core-level shift in X-ray photoemission", "of": {"line": "C 1s", "reference": "graphite, in space group 194"}, "method": {"name": "r²SCAN without spin–orbit coupling, with a core electron lifted to the Fermi level on one atom in a supercell of 54 atoms, and the valence electrons relaxed (ΔSCF). Our own script subtracts the reference crystal's result", "program": "VASP 6.6.1", "known_error": "In our tests on 43 lines of metals it missed the measured shifts by 0.3 eV on average, and Pd's and Pt's in intermetallics were about 0.6 too high."}, "notes": ["The sites of C are numbered as the structure lists them, and a value without a site is the mean over its atoms.", "A positive shift is a higher binding energy than the reference's. The initial-state part is from the level's depth in the ground state, and the screening part is positive where the hole is screened less well than in the reference. Satellites, vibrations and surfaces are left out.", "The level's depth is from the crystal's own cell, and the screening part from two runs of the supercell with the same settings, with the hole and without. There the hole's atom is a species of its own, and the others may have softer PAW files.", "The reference was calculated at its measured structure."], "structure": {"cell": {"a": 5.214, "c": 4.756}, "sites": [["Mo", "6k", 0.3333, 0, 0.2485], ["C", "1a", 0, 0, 0], ["C", "2d", "1/3", "2/3", 0.5]], "relaxed_in": "r²SCAN", "starting_structure": "a calculated one from the Open Quantum Materials Database"}, "values": {"binding_energy_from_the_fermi_level_eV": 283.2, "binding_energy_shift_eV": -1.2, "initial_state_part_eV": -0.01, "screening_part_eV": -1.19, "binding_energy_from_the_fermi_level_by_site_eV": {"C1": 283.08, "C2": 283.26}, "binding_energy_shift_by_site_eV": {"C1": -1.32, "C2": -1.14}, "initial_state_part_by_site_eV": {"C1": -0.15, "C2": 0.06}, "screening_part_by_site_eV": {"C1": -1.17, "C2": -1.19}, "counted_from": "the Fermi level", "reference_counted_from": "the Fermi level"}, "ground_state": {"method": "r²SCAN", "program": "our DFT code", "energy_above_hull_meV_per_atom": 19, "magnetic_order": "none"}, "notes_on_the_results": {"notes": ["The remaining notes are on the crystal's structure and ground state.", "The crystal lies 19 meV per atom above another structure of this formula, one from the Materials Project in space group Pbcn."]}, "run_times": {"this_property": ["VASP, r²SCAN ground state with its core levels, 2 runs: 23 s (4 atoms, 7,290 k-points) and 83 s (9 atoms, 1,100 k-points) on 16 vCPUs.", "VASP, r²SCAN ΔSCF core-level binding energy from a ground state and a core-hole run, 3 runs (48 k-points): from 6.3 min (96 atoms) to 27 min (54 atoms) on 16 vCPUs (AMD EPYC), summing to 41 min.", "Together these used 12 vCPU-hours.", "Its runs, timed or not, include those on its reference."]}}